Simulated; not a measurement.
{"formula": "La3Co3Sn", "space_group": "P6_3/m", "property": "relaxed structure and formation energy", "method": {"name": "r²SCAN", "program": "dft", "known_error": "On magnetic metals in our tests, it missed measured formation enthalpies by 0.08 eV per atom and volumes by 2% on average. Its competing phases and elements may have used any of our builds. Put on one zero, their energies agreed within 0.13 meV per atom in nine of ten, but about one magnetic run in fifty ended in another state."}, "notes": ["A learned potential took the relaxation's first steps, and DFT finished it. No distortion of lower symmetry was looked for, except any that an order of spins or orbitals brings, so the crystal may be unstable against one.", "The values with spin–orbit coupling rest on a further run, with no atom moved and the spins started along c. All the others leave it out.", "The hull is built from a list of measured and predicted phases of these elements, in the same method. Most of those were relaxed by a learned potential and then loosely by DFT, which in a few left the potential's cell as it was.", "In our tests the cohesive energies of 22 transition metals missed by 0.4 eV per atom on average, and a compound carries its elements' errors in proportion.", "The states at the Fermi level are averaged over about 0.1 eV.", "The formation energy is relative to double hcp La, ferromagnetic fcc Co (lower in r²SCAN than its usual form) and grey Sn.", "Our list of phases has no other structure of this formula, so none was compared.", "r²SCAN puts the magnetic metals Cr, Fe and Co too low in energy beside many of their compounds, so one that has been made can seem unstable, most of all where that element is among its competing phases. In our tests, the formation energies of CoSb, Co₂P, Zr₂Co, HfCo₂, FeGe, FeSi and Cr₃Si lay about 0.1 to 0.2 eV per atom above measured ones, but those of Pt's alloys with Cr or Fe (CrPt₃, FePt, FePt₃ and Fe₃Pt) lay about as far below. r²SCAN puts grey tin, the reference for Sn, about 0.1 eV per atom too far below white tin, the metal (against the real difference in Mehl et al., arXiv:2010.07168). So a metal's formation energy can be about 0.1 eV too high for each Sn atom, as our fit to measured intermetallics also finds, with a wide scatter. That changes its energy above the hull only where elemental Sn is a competing phase.", "r²SCAN can give a metal moments that are too large, or that the real one lacks, and can choose the wrong order."], "caution": "Some of these results are doubtful; see the notes after them.", "values": {"formation_energy_eV_per_atom": -0.203, "energy_above_hull_meV_per_atom": 146, "cohesive_energy_eV_per_atom": 4.38, "band_gap_eV": 0.0, "states_at_fermi_level_per_eV_per_atom": 0.73, "unenhanced_sommerfeld_coefficient_mJ_per_K2_per_mol_of_atoms": 1.71, "density_g_per_cm3": 6.8, "volume_Å3_per_atom": 24.85, "magnetic_order": "antiferromagnetic", "kind_of_order_is_decided_in_this_method": false, "net_moment_μB_per_formula_unit": 0.0, "formation_energy_with_spin_orbit_eV_per_atom": -0.206, "band_gap_with_spin_orbit_eV": 0.0, "states_at_fermi_level_with_spin_orbit_per_eV_per_atom": 0.73, "dimensions_of_bonding": 3, "is_polar": false, "nearest_neighbours_Å": {"Co–Co": 2.39, "La–Co": 2.91, "La–Sn": 3.46}, "neighbours": {"La": "4 Co (2 at 2.91, 1 at 3.09 and 1 at 3.19 Å), 3 Sn (2 at 3.46 and 1 at 3.82 Å) and 4 La (2 at 3.81 and 2 at 3.84 Å)", "Co": "6 Co (4 at 2.39 and 2 at 2.46 Å) and 4 La (2 at 2.91, 1 at 3.09 and 1 at 3.19 Å)", "Sn": "9 La (6 at 3.46 and 3 at 3.82 Å)"}, "shortest_distances_of_other_pairs_Å": {"Sn–Sn": 3.84}, "lowest_mixture_of_other_formulas": [{"formula": "La5CoSn2", "space_group": "Pbam", "share_of_atoms": 0.571, "formation_energy_eV_per_atom": -0.593, "structure_is_by_analogy": true}, {"formula": "LaCo3", "space_group": "R-3m", "share_of_atoms": 0.229, "formation_energy_eV_per_atom": -0.036, "structure_is_from": "Alexandria"}, {"formula": "LaCo13", "space_group": "Fm-3c", "share_of_atoms": 0.2, "formation_energy_eV_per_atom": -0.012, "structure_is_from": "the Materials Project"}], "energy_above_that_mixture_meV_per_atom": 146}, "structure": {"cell": {"a": 10.222, "c": 3.844}, "sites": [["La", "6h", 0.3784, 0.0605, 0.25], ["Co", "6h", 0.0179, 0.8708, 0.25], ["Sn", "2c", "1/3", "2/3", 0.25]], "relaxed_in": "r²SCAN", "before_relaxation": {"source": "a calculated one from the Alexandria database", "space_group": "P6_3/m", "cell": {"a": 10.15, "c": 3.816}, "sites": [["La", "6h", 0.3686, 0.0501, 0.25], ["Co", "6h", 0.018, 0.867, 0.25], ["Sn", "2c", "1/3", "2/3", 0.25]]}}, "notes_on_the_results": {"notes": ["The magnetic order is undecided, since the lowest states are too close to rank with confidence.", "In its magnetic order, a distortion strains the crystal by up to 0.2% and shifts atoms by up to 0.04 Å, which is averaged out in the structure that is given."]}, "run_times": {"relaxation_and_ground_state": ["The learned potential PET-OMat, first guess at the structure, which DFT may not use (14 atoms): 10 s on 4 vCPUs (Intel Xeon).", "r²SCAN single point, 2 runs (14 atoms): 33 s (160 k-points, light settings) and 48 s (54 k-points, spin-polarised) on 4 vCPUs (Intel Xeon).", "r²SCAN single point, 14 runs (spin-polarised): from 10 s to 3.9 min (both of those: 14 atoms, 160 k-points, light settings) on 16 vCPUs, summing to 14 min.", "r²SCAN relaxation, 7 runs (spin-polarised): from 39 s (14 atoms, 160 k-points, 5 steps) to 5.5 min (28 atoms, 80 k-points, 10 steps) on 16 vCPUs (Intel Xeon), summing to 20 min.", "r²SCAN single point (14 atoms, 160 k-points, spin-polarised, light settings): 4.6 min on 16 vCPUs (Intel Xeon).", "r²SCAN single point with band energies (28 atoms, 234 k-points, bands at 124 k-points, spin-polarised): 4.6 min on 16 vCPUs (Intel Xeon).", "r²SCAN single point with density of states (28 atoms, 30 k-points, 240-point k-mesh for the density of states, spin-polarised): 2.0 min on 16 vCPUs (Intel Xeon).", "r²SCAN+SOC single point with density of states (28 atoms, 30 k-points, 240-point k-mesh for the density of states): 8.9 min on 16 vCPUs (Intel Xeon).", "Together these used 15 vCPU-hours."]}}